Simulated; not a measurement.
{"formula": "Cu7Ag", "space_group": "Fm-3m", "property": "dilute substitutional solute", "of": {"solute": "V"}, "method": {"name": "r²SCAN supercell, relaxed in a fixed cell and corrected for its strain", "program": "dft", "known_error": "In pure non-magnetic metals, plain r²SCAN missed 22 measured heats of solution by 0.13 eV on average and up to 0.5, 32 changes of volume by 0.6 Å³ and up to 3.8, with transition metals' the worst, and 18 bindings with a vacancy by 0.07 eV and up to 0.2, and all three heats at saturation were 0.3 to 0.7 eV too high; no compound was checked."}, "notes": ["One atom of V took the place of one of Ag or Cu in a supercell of 64 atoms that repeats every 10.3 Å, and the atoms were relaxed in the fixed cell. Each of three unlike sites was calculated.", "No site between the atoms was calculated. Each relaxation kept its starting symmetry, so a lower form with less would have been missed. Zero-point motion and the entropy of vibrations are left out.", "An element's sites are numbered in the order in which the structure lists them."], "values": {"replaces": "Ag", "heat_of_solution_from_its_element_eV": 0.17, "chemical_potential_of_the_replaced_atom_for_that_heat_from_its_element_eV": 0.0, "heat_of_solution_at_saturation_eV": 0.17, "change_of_volume_Å3_per_solute_atom": -2.3, "solute_moment_μB": 2.0}, "structure": {"cell": {"a": 7.315}, "sites": [["Cu", "4a", 0, 0, 0], ["Cu", "24d", 0, 0.25, 0.25], ["Ag", "4b", 0.5, 0.5, 0.5]], "relaxed_in": "r²SCAN", "starting_structure": "an ordered model of a disordered alloy, made by putting other elements into a structure from the Materials Project or the Crystallography Open Database and relaxing it with the learned potential PET-OMat"}, "ground_state": {"method": "r²SCAN", "program": "dft", "energy_above_hull_meV_per_atom": 71, "magnetic_order": "none"}, "notes_on_the_results": {"notes": ["Its heat of solution on Ag is 0.17 eV, counted from bcc V (space group Im-3m). That is for the growth of the host that favours the solute most, with a chemical potential, counted from the element at 0 K, of 0.00 eV for Ag, in equilibrium with elemental Cu. It would be 0.59 eV on Cu1 and 0.82 eV on Cu2, in the growth that favours each. None of the compounds of V that were calculated would form first in that growth, so the heat at saturation is the same. The higher that is, the less dissolves. The host lies 71 meV per atom above its competing phases, which set the chemical potentials. Its own atoms' are on average that much higher, and one element's may be several times that, which would shift the heats.", "Relaxing moves the nearest atoms: 12 Cu by 0.03 Å inwards on average. By the cell's stress and the host's bulk modulus, each atom of V would shrink the crystal by 2.3 Å³, or 19% of a mean atom's volume. The V has a moment of 1.97 μB. A real solute's may fluctuate or be screened, which this calculation can't show, and its size and heat depend on it. The cell has a net moment of 3.10 μB, along the solute's.", "The remaining notes are on the crystal's structure and ground state.", "Another structure of this formula, one from OQMD in space group Pmmm, lies 20 meV per atom below the crystal."]}, "run_times": {"this_property": ["Choice of a supercell: 3 s on 16 vCPUs (AMD EPYC).", "r²SCAN single point, 3 runs (8 atoms, 12×12×12 k-mesh): 7 to 14 s each on 4 vCPUs (AMD EPYC), summing to 35 s.", "r²SCAN single point, 6 runs (64 atoms, spin-polarised): from 49 s (3×3×3 k-mesh) to 10 min (6×6×6 k-mesh) on 16 vCPUs, summing to 19 min.", "r²SCAN relaxation in a fixed cell, 9 runs (64 atoms, 3×3×3 k-mesh): from 19 s (3 steps) to 1.8 min (spin-polarised, 4 steps) on 16 vCPUs (AMD EPYC), summing to 6.7 min.", "Together these used 7.0 vCPU-hours.", "Its runs, timed or not, include those on the perfect crystal, but not any shared ones behind its elements' energies and its competing phases."]}}